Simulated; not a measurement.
{"formula": "TlGeSbO6", "space_group": "P-31c", "property": "orbital make-up of the electronic states", "method": {"name": "r²SCAN, with Löwdin's projections of the states", "program": "our DFT code", "known_error": "In our tests on 61 crystals, our DFT code and VASP agreed within 0.05 eV on a centre and 1 point on a share nine times in ten, but another choice of orbitals often changes a share by 10 to 60% of itself, and typically moves a centre by 0.1 eV, or by 0.3 for an early metal's d and 0.7 for a metal's p."}, "notes": ["Our DFT code projects the states on free atoms' orbitals, made orthogonal by Löwdin's method, and our own script averages over energy, so counts and shares are approximate.", "A shell's centre is the mean energy of the middle 80% of its filled states, over all its element's atoms, and its marks are the means around their 10% and 90% points. Its count includes its share of the bonds, so a formally empty shell has one too.", "What a shell has below the lowest energy that is counted, as in the 2s bands of N, O and F, is left out, so its count can be short.", "Energies are from the valence-band top, and states are counted down to −12 eV, or −17 for Tl 6s, Ge 4s and Sb 5s. A shell may have gaps between its marks, so its centre is a mean and needn't be a level. Weight in a distant band can pull a mark far out, and the centre too.", "The shares of the highest filled and the lowest empty state are means over any states that are degenerate with them. Those within 0.3 eV can differ, since a flatter band nearby can outweigh that state.", "The rest of the states lies in shells that aren't named, such as most elements' outer s, or in no orbital, as between the atoms.", "These states are calculated without spin–orbit coupling, which would split Sb 5p and Tl 6p.", "The remaining notes are on the crystal's structure and ground state.", "The gap in r²SCAN is typically 20 to 30% too narrow, by our tests."], "structure": {"cell": {"a": 5.116, "c": 9.456}, "sites": [["Tl", "2b", 0, 0, 0], ["Ge", "2c", "1/3", "2/3", 0.25], ["Sb", "2d", "2/3", "1/3", 0.25], ["O", "12i", 0.0125, 0.3725, 0.1385]], "relaxed_in": "r²SCAN", "starting_structure": "a calculated one from the Alexandria database"}, "values": {"filled_shells": {"Tl 6s": {"electrons_per_atom": 0.8, "centre_eV": -5.36, "lower_mark_eV": -7.6, "upper_mark_eV": -2.8}, "Tl 6p": {"electrons_per_atom": 0.7, "centre_eV": -3.08, "lower_mark_eV": -5.5, "upper_mark_eV": -1.4}, "Ge 4s": {"electrons_per_atom": 0.6, "centre_eV": -7.21, "lower_mark_eV": -8.8, "upper_mark_eV": -5.5}, "Ge 4p": {"electrons_per_atom": 0.9, "centre_eV": -4.06, "lower_mark_eV": -5.5, "upper_mark_eV": -2.4}, "Sb 5s": {"electrons_per_atom": 0.7, "centre_eV": -7.61, "lower_mark_eV": -9.0, "upper_mark_eV": -5.6}, "Sb 5p": {"electrons_per_atom": 1.1, "centre_eV": -4.15, "lower_mark_eV": -5.5, "upper_mark_eV": -2.3}, "O 2p": {"electrons_per_atom": 5.0, "centre_eV": -2.23, "lower_mark_eV": -6.0, "upper_mark_eV": -0.3}}, "shares_within_0.3_eV_of_the_valence_band_top_percent": {"O 2p": 97, "the rest": 2}, "shares_within_0.3_eV_of_the_conduction_band_bottom_percent": {"Tl 6s": 42, "O 2p": 14, "Sb 5s": 11, "Ge 4s": 9, "Tl 6p": 1, "the rest": 23}, "shares_of_the_highest_filled_state_percent": {"O 2p": 98, "the rest": 2}, "shares_of_the_lowest_empty_state_percent": {"Tl 6s": 45, "Sb 5s": 12, "Ge 4s": 10, "O 2p": 7, "the rest": 25}}, "ground_state": {"method": "r²SCAN", "program": "our DFT code", "energy_above_hull_meV_per_atom": 0, "magnetic_order": "none"}, "run_times": {"this_property": ["Our DFT code, r²SCAN single point with density of states (18 atoms, 108 k-points, 1,014-point k-mesh for the density of states): 17 s on 16 vCPUs (Intel Xeon)."]}}